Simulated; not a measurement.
{"formula": "La2MnGe4", "space_group": "Amm2", "property": "orbital make-up of the electronic states", "method": {"name": "r²SCAN, with Löwdin's projections of the states", "program": "our DFT code", "known_error": "In our tests on 61 crystals, our DFT code and VASP agreed within 0.05 eV on a centre and 1 point on a share nine times in ten, but another choice of orbitals often changes a share by 10 to 60% of itself, and typically moves a centre by 0.1 eV, or by 0.3 for an early metal's d and 0.7 for a metal's p."}, "notes": ["Our DFT code projects the states on free atoms' orbitals, made orthogonal by Löwdin's method, and our own script averages over energy, so counts and shares are approximate.", "A shell's centre is the mean energy of the middle 80% of its filled states, over all its element's atoms, and its marks are the means around their 10% and 90% points. Its count includes its share of the bonds, so a formally empty shell has one too.", "Energies are from the Fermi level, and states are counted down to −12 eV, or −17 for La 5d, Ge 4s and Ge 4p. A shell may have gaps between its marks, so its centre is a mean and needn't be a level. Weight in a distant band can pull a mark far out, and the centre too.", "Densities of states are of both spins, and are converged to about 5%, except beside narrow peaks and in dips. Those at the Fermi level are averaged over about 0.1 eV, so beside a steep edge they take in its tail.", "The rest of the states lies in shells that aren't named, such as most elements' outer s, or in no orbital, as between the atoms. Most metals' empty p shells aren't projected on, so their neighbours' counts and shares take in part of that weight.", "The d shell of La is wide enough to take in part of the neighbours' states, so its weight in the filled states and at the Fermi level can be too high.", "The f shell of La is empty in the free atom, so its count is mixed in from other states, and its weight in the filled states and at the Fermi level depends much on the projection.", "The remaining notes are on the crystal's structure and ground state.", "r²SCAN can give a metal moments that are too large, or that the real one lacks, and can choose the wrong order."], "caution": "The crystal's structure or ground state is in some doubt; see the notes after the results.", "structure": {"cell": {"a": 4.2, "b": 4.406, "c": 17.355}, "sites": [["La", "2a", 0, 0, 0], ["La", "2b", 0.5, 0, 0.2123], ["Mn", "2a", 0, 0, 0.7942], ["Ge", "2a", 0, 0, 0.3638], ["Ge", "2a", 0, 0, 0.6492], ["Ge", "2b", 0.5, 0, 0.5632], ["Ge", "2b", 0.5, 0, 0.8668]], "relaxed_in": "r²SCAN", "starting_structure": "a calculated one, made by putting other elements into a structure from the Materials Project or the Crystallography Open Database and relaxing it with the learned potential PET-OMat"}, "values": {"filled_shells": {"La 5d": {"electrons_per_atom": 2.1, "centre_eV": -2.45, "lower_mark_eV": -8.1, "upper_mark_eV": -0.5}, "La 4f": {"electrons_per_atom": 0.2, "centre_eV": -1.53, "lower_mark_eV": -5.3, "upper_mark_eV": -0.2}, "Mn 3d": {"electrons_per_atom": 5.6, "centre_eV": -3.01, "lower_mark_eV": -4.4, "upper_mark_eV": -1.0}, "Ge 4s": {"electrons_per_atom": 1.4, "centre_eV": -8.36, "lower_mark_eV": -10.3, "upper_mark_eV": -4.4}, "Ge 4p": {"electrons_per_atom": 2.8, "centre_eV": -2.47, "lower_mark_eV": -6.2, "upper_mark_eV": -0.8}}, "states_at_the_fermi_level_per_eV_per_atom": 0.37, "mean_states_per_eV_per_atom_in_ranges_from_the_fermi_level": {"−1.5 to 0 eV": 0.59, "−0.3 to 0 eV": 0.37, "0 to 0.3 eV": 0.31, "0 to 1.5 eV": 0.54}, "shares_at_the_fermi_level_percent": {"Ge 4p": 38, "La 5d": 30, "Mn 3d": 19, "La 4f": 6, "Ge 4s": 3, "the rest": 4}, "states_at_the_fermi_level_per_eV_per_atom_of_its_element": {"La 5d": 0.38, "La 4f": 0.08, "Mn 3d": 0.5, "Ge 4s": 0.022, "Ge 4p": 0.24}}, "ground_state": {"method": "r²SCAN", "program": "our DFT code", "energy_above_hull_meV_per_atom": 48, "magnetic_order": "antiferromagnetic"}, "notes_on_the_results": {"notes": ["Within 1.5 eV of the Fermi level the density of states, per eV and atom and averaged over about 0.1 eV, is highest (0.93) at −1.20 eV. Within 1.5 eV of the Fermi level it is lowest (0.28) at +0.25 eV.", "The remaining notes are on the crystal's structure and ground state.", "In its magnetic order, a distortion shifts atoms by up to 0.04 Å, which is averaged out in the structure that is given."]}, "run_times": {"this_property": ["Our DFT code, r²SCAN single point with density of states (14 atoms, 144 k-points, 1,024-point k-mesh for the density of states, spin-polarised): 2.7 min on 16 vCPUs (AMD EPYC)."]}}